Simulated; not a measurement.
{"formula": "CsSbTeO6", "space_group": "P312", "property": "effective masses", "method": {"name": "r²SCAN without spin–orbit coupling or phonons, as the bare bands' conductivity masses, averaged over each edge's carriers at 300 K", "program": "The DFT code and BoltzTraP2 26.3.1", "known_error": "We have no test on bands as narrow as its holes', whose masses depend strongly on the functional, and whose real carriers often hop as small polarons, while in our tests the electrons' masses of 12 semiconductors were 8% off HSE06's."}, "notes": ["A carrier's mass is the harmonic mean over directions.", "The distance to the next band is the least at one k-point, among the states within 0.1 eV of the edge.", "Coordinates of k are in the reciprocal axes of the conventional cell.", "The remaining notes are on the crystal's structure and ground state.", "The gap in r²SCAN is typically 20 to 30% too narrow, by our tests."], "caution": "The crystal's structure or ground state is in some doubt; see the notes after the results.", "structure": {"cell": {"a": 5.261, "c": 6.838}, "sites": [["Cs", "1a", 0, 0, 0], ["Sb", "1d", "1/3", "2/3", 0.5], ["Te", "1f", "2/3", "1/3", 0.5], ["O", "6l", 0.3903, 0.0083, 0.6617]], "relaxed_in": "r²SCAN", "starting_structure": "a calculated one from the Alexandria database"}, "values": {"electron_mass_mₑ": 0.54, "electron_masses_by_direction_mₑ": {"in the ab plane": 0.44, "along c": 0.94}, "electron_density_of_states_mass_mₑ": 0.55, "effective_density_of_conduction_states_at_300_K_per_cm3": 1e+19, "conduction_bottom_at": "Γ", "distance_to_the_next_conduction_band_eV": 2.62, "hole_mass_mₑ": 4.7, "hole_masses_by_direction_mₑ": {"in the ab plane": 4.3, "along c": 5.8}, "hole_density_of_states_mass_mₑ": 5.9, "effective_density_of_valence_states_at_300_K_per_cm3": 3.6e+20, "valence_top_at": "near k = (0.34, 0.31, 0.34)", "distance_to_the_next_valence_band_eV": 0.06}, "ground_state": {"method": "r²SCAN", "program": "dft", "energy_above_hull_meV_per_atom": 34, "magnetic_order": "none"}, "notes_on_the_results": {"notes": ["The remaining notes are on the crystal's structure and ground state.", "The crystal lies 34 meV per atom above another structure of this formula, one from the Materials Project in space group Imma."]}, "run_times": {"this_property": ["r²SCAN single point with band energies, 3 runs (9 atoms, 81 k-points): from 6 s (bands at 1 k-point) to 24 s (bands at 50 k-points) on 4 vCPUs (Intel Xeon), summing to 45 s.", "r²SCAN single point with band energies, 3 runs (9 atoms, 81 k-points): from 7 s (bands at 181 k-points) to 10 s (bands at 320 k-points) on 16 vCPUs (AMD EPYC), summing to 25 s.", "BoltzTraP2, band interpolation and Boltzmann transport (9 atoms, 5 bands, 252 irreducible k-points): 5 s on 4 vCPUs (Intel Xeon).", "Together these used 10 vCPU-minutes."]}}